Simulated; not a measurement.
{"formula": "Pb6WO6(BO3)2", "space_group": "Cmcm", "property": "refractive index and optical absorption", "method": {"name": "r²SCAN+rVV10 by independent particles, moved to HSE06's gap, without excitons, local fields, phonons or spin–orbit coupling", "program": "dft", "known_error": "In our tests on 54 crystals with direct gaps over 1.2 eV, it missed the refractive index measured below the gap by 3% on average, while Abbe numbers were about a quarter too high, and absorption near the edge was often only half the measured."}, "notes": ["If p, d or f levels of Pb and W form a band edge, spin–orbit coupling mixes them, which can brighten a weak or forbidden transition, though not one that parity forbids, and can shrink the spread between polarisations.", "The onsets share the error of HSE06's gap. In our tests on 25 oxides of early transition metals to which it gave 2 to 4 eV, HSE06 missed the measured gap, mostly an edge of absorption, by 0.4 eV on average, and was usually too wide.", "Coordinates of k are in the reciprocal axes of the conventional cell.", "The remaining notes are on the crystal's structure and ground state.", "The gap in r²SCAN+rVV10 is typically 20 to 30% too narrow, by our tests.", "With spin–orbit coupling a gap in r²SCAN+rVV10 is usually too narrow, so it needn't be nearer the real one than the gap without."], "caution": "Some of these results are doubtful; see the notes after them.", "structure": {"cell": {"a": 18.39, "b": 6.278, "c": 11.723}, "sites": [["Pb", "8g", 0.2075, 0.2013, 0.25], ["Pb", "16h", 0.1042, 0.2618, 0.5915], ["W", "4c", 0, 0.2274, 0.25], ["B", "8e", 0.2467, 0, 0], ["O", "8e", 0.171, 0, 0], ["O", "8f", 0, 0.0656, 0.1254], ["O", "8g", 0.0777, 0.3992, 0.25], ["O", "8g", 0.1455, 0.8747, 0.25], ["O", "16h", 0.2164, 0.443, 0.5972]], "relaxed_in": "r²SCAN+rVV10", "starting_structure": "a calculated one from the Materials Project"}, "values": {"refractive_index_at_long_wavelengths": 2.15, "electronic_permittivity": 4.64, "refractive_index_at_589_nm": 2.23, "refractive_index_at_589_nm_by_polarisation": {"along a": 2.24, "along b": 2.22, "along c": 2.23}, "birefringence_at_long_wavelengths": 0.019, "birefringence_at_589_nm": 0.021, "abbe_number": 20, "onset_of_direct_absorption_at_1_per_μm_eV": 3.77, "onset_above_band_gap_eV": 0.57, "onset_of_direct_absorption_at_10_per_μm_eV": 4.44, "direct_absorption_at_589_nm_per_μm": 0, "efficiency_of_an_ideal_solar_cell_0.5_μm_thick_by_direct_absorption_percent": 0.4}, "ground_state": {"method": "r²SCAN+rVV10", "program": "dft", "energy_above_hull_meV_per_atom": 2, "magnetic_order": "none"}, "notes_on_the_results": {"notes": ["Every transition is moved up by 0.60 eV, which makes the least direct gap 3.23 eV, as in HSE06. The band gap in HSE06 is 3.20 eV, and without phonons nothing is absorbed between the two.", "The transition across r²SCAN+rVV10's least direct gap, at the zone-boundary point k = (1, 0, 0), is forbidden or nearly so: its Kane energy 2|p|²/m is under 0.01 eV. The first transition at that point whose mean Kane energy is 1 eV or more lies 0.83 eV higher.", "Direct absorption that is under 1 per μm, but can still matter in a thick piece, begins at the least direct gap of 3.23 eV.", "Some polarisation reaches 1 per μm at 3.72 eV, and at 3.81 eV all of them do, a spread of 0.09 eV. By axis, it is first reached at 3.80 eV along a, 3.81 eV along b and 3.72 eV along c. In between, the strongest absorption falls back to 1.9 per μm, at 3.80 eV.", "Up to 10 eV, the mean ε₂, smoothed by 0.1 eV, has peaks of 6.2 at 7.0 eV and 5.2 at 8.6 eV.", "Sunlight (AM1.5G) offers 1.1 mA/cm² above the band gap of 3.20 eV, of which a film 500 nm thick on a mirror, with no reflection at its front, absorbs 0.1. With only the radiative loss of a perfect absorber with that gap, a film's efficiency would be 0.4%.", "Spin–orbit coupling, which is left out, narrows the least direct gap by 0.14 eV, and may move the onsets by as much.", "The remaining notes are on the crystal's structure and ground state.", "The ground state's band edges weren't searched for again with spin–orbit coupling, so its gap with that may be too wide."]}, "run_times": {"this_property": ["HSE06 single point with band energies (42 atoms, 12 k-points, bands at 4 k-points): 25 s on 32 vCPUs (AMD EPYC).", "r²SCAN+rVV10 single point with independent-particle optics (42 atoms, 45 k-points, 324 bands, k·p interpolation between the k-points): 82 s on 16 vCPUs (AMD EPYC).", "r²SCAN+rVV10 single point with independent-particle optics (42 atoms, 45 k-points, 1 k-point for the optics, 79 empty bands): 42 s on 16 vCPUs (AMD EPYC).", "Together these used 46 vCPU-minutes."]}}